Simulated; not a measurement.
{"material": "amorphous Si₅₈B₂₄Ge₁₈ oxide", "nominal_atomic_percent": {"B": 8.33, "Ge": 6.25, "O": 65.28, "Si": 20.14}, "how_its_cells_were_made": "The learned potential PET-MAD-S 1.6 cooled 6 melts of about 99 atoms (starting temperature 3600 to 4500 K) at 98 to 120 K/ps, with its pressure corrected to DFT's, to 45% of their starting temperature, and then to 300 K in a few ps. VASP, in r²SCAN+rVV10 without spin, then relaxed each glass's atoms and volume at 0 K. Springs kept the hot anions from pairing. So fast a quench leaves more disorder than a real glass has, and the composition may really crystallise or unmix.", "cell": "Number 4 of 6. One cell's values scatter about the glass's.", "atoms_in_the_cell": {"B": 8, "Ge": 6, "O": 64, "Si": 20}, "structure": {"method": "A learned potential's quench, last relaxed in r²SCAN+rVV10 by our DFT code.", "cubic_cell_side_angstrom": 11.175, "positions_angstrom": {"B": [[7.23, 6.43, 6.44], [4.97, 1.96, 8.22], [4.9, 7.32, 6.65], [5.75, 9.49, 9.26], [10.43, 4.22, 5.11], [4.31, 4.03, 0.87], [4.07, 0.33, 2.1], [7.22, 9.92, 7.07]], "Ge": [[2.56, 10.61, 0.07], [7.9, 8.62, 10.81], [5.85, 3.58, 3.33], [7.53, 3.04, 8.69], [8.77, 1.22, 6.44], [9.21, 6.91, 1.64]], "O": [[6.76, 2.14, 3.61], [3.21, 0.17, 5.46], [10.02, 1.17, 0.43], [4.28, 3.15, 8.19], [11.14, 3.08, 4.85], [7.74, 7.69, 1.11], [8.18, 2.75, 7.07], [6.05, 6.7, 7.07], [7.26, 4.75, 9.01], [6.21, 1.92, 8.78], [1.22, 6.17, 7.75], [7.28, 10.85, 4.17], [11.02, 1.64, 9.19], [2.57, 4.65, 6.06], [3.61, 5.19, 1.05], [0.83, 5.93, 10.4], [3.13, 5.3, 9.3], [2.68, 4.9, 3.48], [10.18, 10.64, 2.28], [4.39, 9.42, 9.43], [0.83, 0.7, 4.4], [1.99, 9.45, 1.2], [8.36, 6.29, 7.19], [7.78, 0.44, 1.69], [7.84, 11.14, 7.21], [1.88, 1.28, 7.42], [3.6, 8.95, 3.33], [7.46, 9.08, 6.01], [3.98, 0.16, 0.74], [10.54, 1.13, 6.67], [4.45, 0.79, 7.72], [4.62, 7.7, 5.38], [4.39, 3.5, 10.8], [0.82, 9.08, 3.52], [4.65, 6.63, 2.96], [6.44, 9.44, 10.43], [6.38, 8.53, 3.63], [9.67, 5.68, 0.55], [2.72, 9.88, 7.48], [1.84, 10.96, 9.83], [10.45, 8.11, 1.76], [9.11, 4.28, 4.78], [8.59, 2.45, 9.92], [7.1, 4.73, 3.02], [4.91, 3.34, 1.89], [8.18, 7.39, 9.57], [2.26, 7.9, 9.4], [2.16, 2.81, 9.61], [9.14, 8.96, 3.95], [11.1, 5.24, 5.72], [2.13, 7.1, 2.24], [10.81, 3.59, 10.88], [0.71, 3.59, 7.62], [9.15, 6.3, 3.23], [6.32, 9.52, 8.02], [2.91, 0.52, 2.82], [7.27, 6.23, 5.1], [9.21, 1.26, 4.69], [9.8, 5.34, 9.14], [3.98, 7.56, 7.61], [2.73, 2.52, 4.49], [5.28, 0.27, 2.68], [9.01, 9.94, 11.12], [4.85, 4.01, 4.71]], "Si": [[3.48, 3.74, 9.48], [7.61, 9.3, 4.4], [2.43, 0.96, 4.3], [3.26, 5.96, 2.43], [10.61, 5.14, 10.54], [1.12, 4.9, 6.77], [9.21, 11.12, 1.07], [2.14, 8.68, 2.62], [1.14, 2.26, 8.46], [8.16, 5.36, 4.07], [10.8, 1.52, 5.08], [4.86, 7.99, 3.82], [3.21, 4.02, 4.72], [10.11, 2.21, 10.38], [3.05, 0.23, 7.08], [10.45, 9.2, 2.95], [6.81, 0.65, 2.98], [1.87, 6.33, 9.23], [8.36, 5.97, 8.78], [3.28, 8.73, 8.45]]}}, "density": {"method": "The volume that VASP's r²SCAN+rVV10 gave after the learned potential's quench.", "known_error": "It was 4% from the measured density (root mean square) in 45 oxide glasses and dense films.", "g_per_cm3": 2.51}, "thermal_conductivity": {"method": "Calculated by the harmonic theory of Allen and Feldman, in r²SCAN+rVV10 without spin, by our plane-wave PAW DFT code. That relaxed the cell's atoms again at its volume, to 0.003 eV/Å, and found its force constants by perturbation theory, at 500 eV and Γ. They were interpolated to 4×4×4 wavevectors, with the long-ranged forces of the Born charges. A mode's diffusivity sums its couplings to the others by the heat flux, and we gave that sum's delta function a Gaussian's standard deviation of 1.6 meV, which is four spacings of the lower half of the modes. The modes have Bose–Einstein statistics, and the structure is frozen at every temperature. Anharmonicity, the long free paths of sound waves, any electrons' heat and a film's interfaces are left out.", "known_error": "It usually reads low, and it failed its check on films. For about 55 bulk oxide glasses at room temperature, it gave a median 0.8 of the measured value, and 0.65 to 1.1 for eight in ten. About a quarter of those were measured as diffusivities, which we multiplied by our own heat capacities. For 19 oxide and nitride films the median was 0.8 too, but that range was 0.5 to 1.6, and it predicted the changes between one laboratory's films no better than assuming none. In–Zn and In–Ga–Zn oxides read 0.45 to 0.75, and no oxide of Hf or Zr could be checked. Other temperatures are nearly unchecked, and the cold values can be much lower still, as Si₃N₄'s was at 100 K.", "at_300_k_w_per_m_k": 0.697, "along_x_y_and_z_at_300_k_w_per_m_k": [0.776, 0.718, 0.597], "by_temperature_w_per_m_k": {"100 K": 0.374, "150 K": 0.5, "200 K": 0.586, "250 K": 0.649, "300 K": 0.697, "400 K": 0.765, "500 K": 0.81, "600 K": 0.841}}, "dielectric_response": {"method": "Perturbation theory in r²SCAN+rVV10 by our DFT code, on a shifted 2×2×2 mesh, with the ions' part from the harmonic modes at Γ. One soft mode can dominate that part in a cell.", "known_error": "These weren't themselves checked against measurements. In 356 oxide cells both constants were a median 2% above those of a method in VASP, whose static constant erred by about 25% against measured oxides. That one was 1.6 to 1.8 times too high for five of nine films with much La or Zr, and only 0.4 to 0.6 of the four highest measured constants, those of Nb₂O₅, SrTa₂O₆, LaLuO₃ and a bismuth borate.", "electronic_dielectric_constant": 2.28, "static_dielectric_constant": 4.24, "mean_born_charges_e": {"B": 2.29, "Ge": 3.07, "O": -1.6, "Si": 3.29}}, "run_times": ["r²SCAN+rVV10 relaxation, perturbation theory with a field and Allen–Feldman sums in our DFT code (98 atoms): 390 s on 16 vCPUs (AMD EPYC)."]}